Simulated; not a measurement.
{"formula": "Ag2Au3Ga2", "space_group": "C2/m", "property": "relaxed structure and formation energy", "method": {"name": "r²SCAN", "program": "dft", "known_error": "On alloys and other crystals with few anions or none in our tests, it missed measured formation enthalpies by 0.05 eV per atom and volumes by 1.5% on average. Its competing phases and elements may have used any of our builds. Put on one zero, their energies agreed within 0.13 meV per atom in nine of ten, but about one magnetic run in fifty ended in another state."}, "notes": ["A learned potential took the relaxation's first steps, and DFT finished it. No distortion of lower symmetry was looked for, except any that an order of spins or orbitals brings, so the crystal may be unstable against one.", "The values with spin–orbit coupling rest on a further run, with no atom moved. All the others leave it out.", "The hull is built from a list of measured and predicted phases of these elements, in the same method. Most of those were relaxed by a learned potential and then loosely by DFT, which in a few left the potential's cell as it was.", "In our tests the cohesive energies of 22 transition metals missed by 0.4 eV per atom on average, and a compound carries its elements' errors in proportion.", "The states at the Fermi level are averaged over about 0.1 eV.", "A label such as Au1 counts that element's sites, in the structure's order.", "The formation energy is relative to fcc Ag, fcc Au and α-Ga.", "Our list of phases has no other structure of this formula, so none was compared."], "values": {"formation_energy_eV_per_atom": -0.103, "energy_above_hull_meV_per_atom": 50, "cohesive_energy_eV_per_atom": 3.2, "band_gap_eV": 0.0, "states_at_fermi_level_per_eV_per_atom": 0.26, "unenhanced_sommerfeld_coefficient_mJ_per_K2_per_mol_of_atoms": 0.61, "density_g_per_cm3": 12.89, "volume_Å3_per_atom": 17.41, "magnetic_order": "none", "formation_energy_with_spin_orbit_eV_per_atom": -0.108, "band_gap_with_spin_orbit_eV": 0.0, "states_at_fermi_level_with_spin_orbit_per_eV_per_atom": 0.27, "dimensions_of_bonding": 3, "is_polar": false, "nearest_neighbours_Å": {"Au–Ga": 2.55, "Ag–Ga": 2.82}, "neighbours": {"Ag": "3 Ga (1 at 2.82 and 2 at 2.86 Å), 6 Au (2 at 2.95, 2 at 3.04 and 2 at 3.08 Å) and 4 Ag (2 at 3.06 and 2 at 3.11 Å)", "Au1": "4 Ga at 2.66 Å, 4 Au (2 at 2.84 and 2 at 3.11 Å) and 4 Ag at 3.04 Å [cuboctahedron]", "Au2": "3 Ga (1 at 2.55 and 2 at 2.70 Å), 4 Au (1 at 2.80, 1 at 2.84 and 2 at 3.11 Å) and 4 Ag (2 at 2.95 and 2 at 3.08 Å)", "Ga": "5 Au (1 at 2.55, 2 at 2.66 and 2 at 2.70 Å), 3 Ag (1 at 2.82 and 2 at 2.86 Å) and 2 Ga at 3.11 Å"}, "lowest_mixture_of_other_formulas": [{"formula": "AuGa", "space_group": "Pnma", "share_of_atoms": 0.571, "formation_energy_eV_per_atom": -0.219, "structure_is_from": "the Materials Project"}, {"formula": "Ag3Au", "space_group": "Pm-3m", "share_of_atoms": 0.229, "formation_energy_eV_per_atom": -0.059, "structure_is_from": "the Materials Project"}, {"formula": "Ag4Au3", "space_group": "Immm", "share_of_atoms": 0.2, "formation_energy_eV_per_atom": -0.074, "structure_is_from": "Alexandria"}], "energy_above_that_mixture_meV_per_atom": 50}, "structure": {"cell": {"a": 12.395, "b": 3.106, "c": 7.19, "beta": 118.27}, "sites": [["Ag", "4i", 0.3567, 0, 0.1735], ["Au", "2a", 0, 0, 0], ["Au", "4i", 0.0945, 0, 0.4452], ["Ga", "4i", 0.3128, 0, 0.7516]], "relaxed_in": "r²SCAN", "before_relaxation": {"source": "a calculated one from the Alexandria database", "space_group": "C2/m", "cell": {"a": 12.6, "b": 3.154, "c": 7.237, "beta": 118.66}, "sites": [["Ag", "4i", 0.3568, 0, 0.1729], ["Au", "2a", 0, 0, 0], ["Au", "4i", 0.0926, 0, 0.4442], ["Ga", "4i", 0.3122, 0, 0.748]]}}, "notes_on_the_results": {"notes": ["No lower state came from starting with parallel spins."]}, "run_times": {"relaxation_and_ground_state": ["The learned potential PET-MAD, first guess at the structure, which DFT may not use (7 atoms): 13 s on 4 vCPUs (AMD EPYC).", "r²SCAN single point, 4 runs (7 atoms): from 11 s (288 k-points, light settings) to 23 s (288 k-points, spin-polarised, light settings) on 4 vCPUs (AMD EPYC), summing to 66 s.", "r²SCAN single point (7 atoms, 756 k-points): 9 s on 16 vCPUs (AMD EPYC).", "r²SCAN relaxation, 2 runs (7 atoms): 16 s (360 k-points, 6 steps) and 17 s (756 k-points, 5 steps) on 16 vCPUs (AMD EPYC).", "r²SCAN single point with band energies (7 atoms, 400 k-points, bands at 477 k-points): 17 s on 16 vCPUs (AMD EPYC).", "r²SCAN single point with density of states (7 atoms, 144 k-points, 1,152-point k-mesh for the density of states): 13 s on 16 vCPUs (AMD EPYC).", "r²SCAN+SOC single point with density of states (7 atoms, 144 k-points, 1,152-point k-mesh for the density of states): 34 s on 16 vCPUs (AMD EPYC).", "Together these used 34 vCPU-minutes."]}}